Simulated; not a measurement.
{"formula": "Mo3Co3N", "space_group": "Fd-3m", "property": "relaxed structure and formation energy", "method": {"name": "r²SCAN", "program": "dft", "known_error": "On magnetic metals in our tests, it missed measured formation enthalpies by 0.08 eV per atom and volumes by 2% on average. Its competing phases and elements may have used one too. Put on one zero, their energies agreed within 0.13 meV per atom in nine of ten, but about one magnetic run in fifty ended in another state."}, "notes": ["A learned potential took the relaxation's first steps, and DFT finished it. No distortion of lower symmetry was looked for, except any that an order of spins or orbitals brings, so the crystal may be unstable against one.", "The hull is built from a list of measured and predicted phases of these elements, in the same method. Most of those were relaxed by a learned potential and then loosely by DFT, which in a few left the potential's cell as it was.", "In our tests the cohesive energies of 22 transition metals missed by 0.4 eV per atom on average, and a compound carries its elements' errors in proportion.", "The states at the Fermi level are averaged over about 0.1 eV.", "A label such as Co1 counts that element's sites, in the structure's order.", "The formation energy is relative to bcc Mo, ferromagnetic fcc Co (lower in r²SCAN than its usual form) and N₂ molecules.", "Our list of phases has no other structure of this formula, so none was compared.", "r²SCAN can give a metal moments that are too large, or that the real one lacks, and can choose the wrong order.", "r²SCAN puts the magnetic metals Cr, Fe and Co too low in energy beside many of their compounds, so this crystal's energy above the hull may be too high."], "values": {"formation_energy_eV_per_atom": -0.143, "energy_above_hull_meV_per_atom": 12, "cohesive_energy_eV_per_atom": 5.27, "band_gap_eV": 0.0, "states_at_fermi_level_per_eV_per_atom": 0.64, "unenhanced_sommerfeld_coefficient_mJ_per_K2_per_mol_of_atoms": 1.52, "density_g_per_cm3": 9.52, "volume_Å3_per_atom": 11.93, "magnetic_order": "ferromagnetic", "kind_of_order_is_decided_in_this_method": true, "net_moment_μB_per_formula_unit": 6.04, "dimensions_of_bonding": 3, "is_polar": false, "nearest_neighbours_Å": {"Mo–N": 2.1, "Co–Co": 2.36}, "neighbours": {"Mo": "2 N at 2.10 Å (136° apart), 6 Co (2 at 2.66, 2 at 2.76 and 2 at 2.77 Å) and 8 Mo (4 at 2.88 and 4 at 3.05 Å)", "Co1": "6 Co at 2.36 Å and 6 Mo at 2.77 Å [icosahedron]", "Co2": "6 Co (3 at 2.36 and 3 at 2.50 Å) and 6 Mo (3 at 2.66 and 3 at 2.76 Å) [icosahedron]", "N": "6 Mo at 2.10 Å [NMo₆ octahedron, angles 87 to 93°]"}, "lowest_mixture_of_other_formulas": [{"formula": "Co", "share_of_atoms": 0.429}, {"formula": "Mo", "share_of_atoms": 0.309}, {"formula": "Mo5N6", "space_group": "P6_3/mcm", "share_of_atoms": 0.262, "formation_energy_eV_per_atom": -0.595, "structure_is_by_analogy": true}], "energy_above_that_mixture_meV_per_atom": 12}, "structure": {"origin_choice": 2, "cell": {"a": 11.014}, "sites": [["Mo", "48f", 0.429, 0.125, 0.125], ["Co", "16c", 0, 0, 0], ["Co", "32e", 0.2051, 0.2051, 0.2051], ["N", "16d", 0.5, 0.5, 0.5]], "relaxed_in": "r²SCAN", "before_relaxation": {"source": "a calculated one from the Materials Project", "space_group": "Fd-3m", "origin_choice": 2, "cell": {"a": 11.05}, "sites": [["Mo", "48f", 0.4229, 0.125, 0.125], ["Co", "16c", 0, 0, 0], ["Co", "32e", 0.2054, 0.2054, 0.2054], ["N", "16d", 0.5, 0.5, 0.5]]}}, "notes_on_the_results": {"notes": ["The relaxed crystal is itself among the listed phases, one from the Materials Project, and the Materials Project or the COD lists a sample in its space group."]}, "run_times": {"relaxation_and_ground_state": ["The learned potential PET-OMat, first guess at the structure, which DFT may not use (28 atoms): 15 s on 4 vCPUs (AMD EPYC).", "r²SCAN single point, 2 runs (28 atoms): 16 s (5×5×5 k-mesh, light settings) and 23 s (3×3×3 k-mesh, spin-polarised) on 4 vCPUs (AMD EPYC).", "r²SCAN single point, 11 runs (spin-polarised): from 11 s (28 atoms, 5×5×5 k-mesh, light settings) to 88 s (56 atoms, 64 k-points, light settings) on 16 vCPUs (AMD EPYC), summing to 6.2 min.", "r²SCAN relaxation, 3 runs (28 atoms, 5×5×5 k-mesh, spin-polarised): from 36 s (9 steps) to 78 s (7 steps) on 16 vCPUs (AMD EPYC), summing to 2.6 min.", "r²SCAN single point (28 atoms, 5×5×5 k-mesh, spin-polarised, light settings): 5.9 min on 16 vCPUs (AMD EPYC).", "r²SCAN single point with band energies (28 atoms, 7×7×7 k-mesh, bands at 47 k-points, spin-polarised): 39 s on 16 vCPUs (AMD EPYC).", "Together these used 4.2 vCPU-hours."]}}